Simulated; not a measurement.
{"material": "amorphous SiO₂/largely crystalline HfO₂ with an oxide layer of 50% Gd and 50% Y", "family": "dipole layers between amorphous silica and largely crystalline hafnia", "design": {"dopant": "Y", "codopant": "Gd", "share": 50}, "added_cations_1e14_per_cm2": {"Gd": 3.63, "Y": 3.63}, "method": "Learned potentials made this structure. NEP89 quenched the two films, and PET-MAD relaxed them, and then, with every mass set to 25 u, melted the middle of the stack at 5000 K, held it at 3200 K for 4.5 ps, cooled it to 1400 K in 9 ps and then to 100 K, and relaxed it. r²SCAN in VASP at 420 eV (PAW, Γ point, dipole correction) then relaxed it for up to 12 steps, towards 0.12 eV/Å. Atoms tagged 0 stayed where the potentials put them, and those tagged 2 moved as one body. A threshold shift is the vacuum step of a blank, which is the same stack with a layer of HfO₂, less this stack's. The learned potential is poor for open 4f shells, so it melted Y in place of Gd, and only the DFT relaxation tells the two apart. There Gd is trivalent, with its 4f electrons held in the core, so their levels are left out of the gap. Our DFT code has no PAW file of Eu, Gd or Yb with 4f in the core, so VASP calculated these cells. The undoped ones are our DFT code's.", "check_against_measurements": "This method missed its check: for six elements, differences between mean shifts were 0.32 V off, where 0.25 was allowed and predicting no change gives 0.44. That supports a large change's direction, and not its size. The other quantities are unchecked. Measured with Gd alone, in other stacks: about −0.35 V from a cap of unknown dose, though +0.11 V without the gate's silicon overlayer (Caraveo-Frescas et al., Applied Physics Letters, 2012). Measured with Y alone, in other stacks: −0.14 V for 0.1 nm of its oxide, and −0.22 V for 0.7 nm (Zheng et al., IEEE Transactions on Electron Devices, 2022).", "limits": "There is no silicon channel, gate metal or fixed charge, and the layer was put at the interface by hand. The potentials have no explicit long-range electrostatics. PET-MAD's energies favour large dipoles more than r²SCAN's do, so it probably exaggerates differences between layers. The slab's free faces can set its gap. The melt's height is fixed by an assumed volume for each oxide, which the added thickness mostly repeats.", "note": "This is one small glass. Its step scatters from glass to glass by 0.6 to 1.2 V, depending on the layer, so only the mean of many is a prediction. A state's shares are of its weight inside VASP's PAW spheres, and another division would give other shares.", "zero_of_the_shifts": "The blank only adds HfO₂ to HfO₂, which should shift nothing, yet its vacuum step lies 0.26 ± 0.05 V from that of the stack with no layer, for an unknown cause. So the zero of these shifts is unsure by about that much, and those from the blank were mostly more negative than the measured ones.", "threshold_shift_of_all_cells_V": {"mean": -0.5, "standard_error": 0.072, "cells": 128, "mean_from_the_stack_with_no_layer": -0.236}, "r2SCAN": {"vacuum_step_hafnia_less_silica_eV": -0.357, "slab_gap_eV": 4.357, "highest_filled_state_shares": {"O": 0.92, "Si": 0.0, "Hf": 0.04, "Y": 0.03, "Gd": 0.01}, "lowest_empty_state_shares": {"O": 0.38, "Si": 0.15, "Hf": 0.14, "Y": 0.1, "Gd": 0.22}, "threshold_shift_V": -1.167, "largest_force_left_eV_per_angstrom": 0.085, "dopants": {"Gd": {"effective_coordination_number": 4.97, "oxygen_bond_angstrom": 2.268, "share_of_its_oxygens_on_Si": 0.53, "share_of_its_oxygens_on_Hf": 0.47}, "Y": {"effective_coordination_number": 4.92, "oxygen_bond_angstrom": 2.24, "share_of_its_oxygens_on_Si": 0.35, "share_of_its_oxygens_on_Hf": 0.7}}, "Si_O_Si_bridges": 41, "oxygens_on_one_Si": 14, "O_O_bonds": 0}, "structure_from_the_learned_potentials": {"cell_angstrom": [10.5, 10.5, 29.0], "elements": "O Si Si O O O Si O O O O Si O Si Si O Si Si O O O Si Si O O O O O O O O O Si O O O Si Si O O O Si O O O O Si O Si O Si O O O O Si O O Si Si O O Si Si O O Si O Si O O O Hf O O Hf O O Hf O O O Hf Hf Hf O O Hf O O Hf O O Hf O O O Hf O O O O O O Hf Hf O O O O O O O O O O O Hf Hf O O O O O O Hf Hf O O Hf O O Hf Hf Hf O O O O Hf O Hf Hf Hf O Y Gd O O Y O Y Gd O O O Gd O Y O O Gd O O", "tags": "11011110011110101111101110110111100101000000001100000110011111001001000012212211222112212211122211111112211121121222122111212212221122222111122111111111111111111111", "positions_angstrom": [[1.621, 2.474, 9.47], [1.711, 8.045, 9.417], [0.545, 3.571, 8.864], [9.997, 1.741, 13.402], [0.066, 4.62, 10.027], [8.239, 3.117, 12.181], [2.818, 0.533, 15.913], [4.433, 6.752, 5.278], [5.133, 9.379, 5.773], [8.403, 9.406, 10.352], [4.902, 5.62, 9.554], [10.09, 6.097, 10.521], [7.985, 0.384, 12.474], [8.955, 9.348, 6.914], [8.715, 8.001, 15.619], [5.259, 4.156, 5.333], [10.252, 7.416, 13.175], [8.233, 9.34, 11.986], [1.233, 7.516, 13.676], [4.38, 1.988, 9.639], [6.976, 5.326, 12.48], [8.358, 6.497, 8.168], [3.56, 9.891, 11.197], [5.176, 3.722, 17.582], [2.939, 3.461, 11.51], [4.256, 7.725, 7.715], [8.703, 6.412, 9.741], [9.937, 6.114, 12.149], [6.817, 6.023, 8.091], [4.183, 10.202, 15.429], [9.676, 8.805, 12.56], [7.042, 8.41, 12.432], [5.511, 0.792, 9.427], [9.848, 2.943, 7.89], [9.446, 10.3, 8.128], [3.859, 8.9, 12.417], [4.066, 5.213, 5.712], [2.942, 2.258, 10.469], [5.896, 3.523, 7.744], [5.955, 1.586, 5.818], [10.474, 4.151, 5.601], [6.244, 3.152, 6.198], [1.408, 8.662, 7.951], [2.59, 8.597, 5.71], [10.284, 9.016, 5.988], [8.441, 7.936, 7.488], [6.801, 3.874, 11.771], [9.489, 1.31, 10.577], [6.064, 0.06, 6.432], [7.864, 3.404, 6.011], [1.165, 8.214, 6.418], [2.559, 4.74, 5.264], [1.379, 4.453, 7.767], [7.145, 1.047, 9.518], [2.925, 0.893, 11.468], [1.242, 4.994, 6.215], [0.971, 6.608, 6.247], [2.587, 6.669, 9.369], [9.002, 1.63, 12.156], [8.643, 0.304, 9.557], [5.006, 10.106, 10.434], [6.802, 4.055, 10.125], [9.262, 3.897, 6.676], [3.867, 6.323, 8.504], [2.472, 9.193, 10.21], [5.434, 0.229, 7.932], [4.122, 8.143, 6.117], [0.434, 7.442, 10.186], [6.134, 4.733, 8.805], [9.126, 5.378, 7.318], [7.634, 10.082, 6.275], [3.843, 5.244, 7.31], [3.945, 2.247, 18.371], [5.608, 7.643, 21.92], [5.607, 10.366, 21.726], [0.126, 2.275, 18.285], [9.108, 7.642, 21.918], [7.36, 5.156, 23.681], [0.396, 7.291, 18.234], [0.214, 3.727, 19.806], [9.11, 10.366, 21.726], [0.357, 2.716, 23.731], [9.108, 3.863, 23.308], [8.926, 4.762, 19.605], [7.153, 2.993, 17.195], [3.857, 5.157, 23.681], [9.106, 2.392, 21.918], [1.655, 4.061, 16.066], [3.857, 7.965, 23.733], [7.358, 2.715, 23.736], [9.125, 10.313, 19.621], [1.518, 5.545, 17.661], [7.247, 6.22, 20.106], [9.109, 9.112, 23.31], [0.359, 7.964, 23.732], [0.359, 10.407, 23.683], [7.358, 7.405, 16.285], [1.984, 4.766, 19.579], [3.338, 4.548, 15.018], [5.708, 1.127, 17.892], [4.112, 9.041, 19.791], [7.572, 8.991, 19.498], [0.004, 8.874, 19.464], [0.357, 5.157, 23.681], [2.109, 3.862, 23.307], [7.303, 7.381, 18.362], [3.711, 6.248, 19.861], [3.834, 3.702, 19.849], [7.358, 10.405, 23.683], [2.782, 0.632, 17.584], [2.088, 3.158, 18.111], [9.11, 5.116, 21.723], [0.373, 1.036, 20.009], [2.109, 10.365, 21.726], [5.609, 5.117, 21.725], [5.609, 2.392, 21.92], [7.398, 0.96, 20.119], [5.609, 3.863, 23.308], [7.358, 6.528, 22.207], [9.041, 3.45, 17.913], [7.13, 3.758, 19.362], [9.508, 0.62, 17.81], [2.109, 2.391, 21.918], [7.58, 1.529, 15.948], [3.858, 2.716, 23.734], [3.858, 1.276, 22.209], [5.478, 4.862, 19.597], [7.359, 7.964, 23.735], [2.107, 5.116, 21.724], [2.108, 9.112, 23.308], [0.502, 6.246, 20.052], [4.011, 1.078, 20.009], [0.357, 6.527, 22.207], [5.609, 9.113, 23.31], [0.357, 1.276, 22.208], [2.108, 7.643, 21.916], [3.858, 10.406, 23.684], [5.741, 8.911, 17.859], [8.328, 9.514, 15.194], [4.037, 7.657, 18.316], [3.819, 7.264, 16.363], [7.357, 1.277, 22.209], [3.858, 6.528, 22.207], [5.745, 10.288, 19.55], [9.01, 6.255, 18.268], [2.1, 9.977, 19.534], [9.915, 0.662, 15.367], [2.989, 2.065, 15.37], [4.793, 6.82, 13.963], [5.168, 5.665, 15.758], [0.198, 4.65, 14.96], [5.535, 7.077, 12.093], [3.089, 8.27, 14.505], [0.484, 2.343, 16.308], [9.963, 8.094, 16.63], [7.2, 4.361, 15.707], [6.315, 10.24, 16.106], [9.128, 6.997, 14.357], [8.763, 4.652, 14.111], [5.609, 3.075, 12.476], [5.64, 6.239, 18.076], [3.709, 3.023, 13.435], [1.565, 10.198, 15.32], [2.145, 8.262, 18.167]]}, "structure_after_r2SCAN": {"cell_angstrom": [10.5, 10.5, 29.0], "elements": "O Si Si O O O Si O O O O Si O Si Si O Si Si O O O Si Si O O O O O O O O O Si O O O Si Si O O O Si O O O O Si O Si O Si O O O O Si O O Si Si O O Si Si O O Si O Si O O O Hf O O Hf O O Hf O O O Hf Hf Hf O O Hf O O Hf O O Hf O O O Hf O O O O O O Hf Hf O O O O O O O O O O O Hf Hf O O O O O O Hf Hf O O Hf O O Hf Hf Hf O O O O Hf O Hf Hf Hf O Y Gd O O Y O Y Gd O O O Gd O Y O O Gd O O", "tags": "11011110011110101111101110110111100101000000001100000110011111001001000012212211222112212211122211111112211121121222122111212212221122222111122111111111111111111111", "positions_angstrom": [[1.612, 2.445, 9.414], [1.722, 8.079, 9.424], [0.545, 3.571, 8.864], [10.107, 1.828, 13.253], [0.072, 4.611, 10.006], [8.279, 3.108, 12.079], [2.756, 0.499, 15.671], [4.433, 6.752, 5.278], [5.133, 9.379, 5.773], [8.374, 9.43, 10.312], [4.908, 5.615, 9.549], [10.101, 6.086, 10.476], [8.089, 0.396, 12.442], [8.955, 9.348, 6.914], [8.638, 7.928, 15.408], [5.259, 4.156, 5.333], [10.258, 7.351, 13.071], [8.251, 9.338, 11.949], [1.249, 7.433, 13.518], [4.386, 2.031, 9.541], [6.991, 5.295, 12.409], [8.358, 6.497, 8.168], [3.579, 9.946, 11.142], [5.183, 3.66, 17.304], [2.966, 3.561, 11.332], [4.256, 7.725, 7.715], [8.703, 6.415, 9.732], [9.938, 6.049, 12.08], [6.817, 6.023, 8.091], [4.12, 10.206, 15.163], [9.694, 8.752, 12.464], [7.037, 8.437, 12.388], [5.533, 0.849, 9.396], [9.848, 2.943, 7.89], [9.446, 10.3, 8.128], [3.899, 8.901, 12.299], [4.066, 5.213, 5.712], [2.958, 2.298, 10.37], [5.896, 3.523, 7.744], [5.955, 1.586, 5.818], [10.474, 4.151, 5.601], [6.244, 3.152, 6.198], [1.408, 8.662, 7.951], [2.59, 8.597, 5.71], [10.284, 9.016, 5.988], [8.441, 7.936, 7.488], [6.838, 3.848, 11.703], [9.531, 1.32, 10.489], [6.064, 0.06, 6.432], [7.864, 3.404, 6.011], [1.165, 8.214, 6.418], [2.559, 4.74, 5.264], [1.379, 4.453, 7.767], [7.166, 1.098, 9.47], [2.975, 0.969, 11.427], [1.242, 4.994, 6.215], [0.971, 6.608, 6.247], [2.624, 6.716, 9.398], [9.076, 1.652, 12.059], [8.644, 0.32, 9.519], [5.031, 10.18, 10.408], [6.846, 4.041, 10.068], [9.262, 3.897, 6.676], [3.867, 6.323, 8.504], [2.453, 9.278, 10.172], [5.434, 0.229, 7.932], [4.122, 8.143, 6.117], [0.44, 7.434, 10.149], [6.134, 4.733, 8.805], [9.126, 5.378, 7.318], [7.634, 10.082, 6.275], [3.843, 5.244, 7.31], [3.946, 2.19, 18.085], [5.627, 7.57, 21.582], [5.626, 10.293, 21.388], [0.128, 2.212, 18.012], [9.126, 7.569, 21.58], [7.378, 5.083, 23.343], [0.407, 7.219, 17.955], [0.228, 3.671, 19.502], [9.129, 10.293, 21.388], [0.376, 2.642, 23.393], [9.127, 3.79, 22.97], [8.933, 4.674, 19.3], [7.142, 2.889, 16.968], [3.876, 5.084, 23.343], [9.125, 2.319, 21.58], [1.72, 3.99, 15.842], [3.876, 7.892, 23.395], [7.376, 2.642, 23.398], [9.141, 10.224, 19.315], [1.555, 5.486, 17.383], [7.276, 6.141, 19.792], [9.128, 9.039, 22.972], [0.377, 7.892, 23.394], [0.378, 10.334, 23.345], [7.294, 7.262, 16.015], [1.997, 4.691, 19.289], [3.411, 4.508, 14.845], [5.704, 1.081, 17.599], [4.126, 8.989, 19.488], [7.598, 8.918, 19.192], [0.024, 8.799, 19.16], [0.376, 5.084, 23.343], [2.127, 3.789, 22.969], [7.331, 7.298, 18.09], [3.731, 6.174, 19.575], [3.843, 3.636, 19.548], [7.376, 10.332, 23.345], [2.749, 0.579, 17.333], [2.097, 3.091, 17.848], [9.128, 5.043, 21.385], [0.374, 0.963, 19.704], [2.128, 10.292, 21.388], [5.627, 5.044, 21.387], [5.627, 2.319, 21.582], [7.416, 0.884, 19.781], [5.627, 3.79, 22.97], [7.376, 6.455, 21.869], [9.022, 3.345, 17.662], [7.124, 3.688, 19.088], [9.514, 0.557, 17.525], [2.127, 2.318, 21.58], [7.576, 1.473, 15.671], [3.877, 2.643, 23.396], [3.876, 1.203, 21.871], [5.482, 4.785, 19.298], [7.377, 7.891, 23.397], [2.126, 5.043, 21.386], [2.127, 9.039, 22.97], [0.528, 6.185, 19.737], [4.035, 1.018, 19.697], [0.376, 6.454, 21.869], [5.628, 9.04, 22.972], [0.375, 1.204, 21.87], [2.126, 7.57, 21.578], [3.877, 10.333, 23.346], [5.766, 8.851, 17.585], [8.254, 9.412, 14.92], [4.059, 7.59, 18.06], [3.92, 7.216, 16.119], [7.376, 1.204, 21.871], [3.876, 6.455, 21.869], [5.761, 10.227, 19.238], [9.032, 6.16, 17.974], [2.099, 9.898, 19.222], [9.882, 0.583, 15.153], [2.923, 2.051, 15.188], [4.757, 6.707, 13.705], [5.274, 5.618, 15.521], [0.316, 4.644, 14.724], [5.587, 7.054, 11.92], [3.1, 8.201, 14.322], [0.459, 2.318, 16.059], [9.84, 8.098, 16.467], [7.251, 4.28, 15.525], [6.267, 10.188, 15.792], [9.145, 6.905, 14.223], [8.858, 4.546, 13.996], [5.659, 2.985, 12.335], [5.661, 6.185, 17.822], [3.716, 3.0, 13.261], [1.516, 10.154, 15.086], [2.162, 8.172, 17.857]]}, "run_times": ["melt and quench of 2 cells with the learned potential PET-MAD, 64 runs (164 atoms): 1,919 to 4,267 s each on 4 vCPUs (AMD EPYC, Intel Xeon).", "r²SCAN relaxation in VASP, 128 runs (164 atoms): 941 to 3,904 s each on 16 vCPUs (AMD EPYC, Intel Xeon).", "HSE06 single point in VASP, 4 runs (164 atoms): 1,253 to 2,311 s each on 16 vCPUs (AMD EPYC, Intel Xeon)."]}